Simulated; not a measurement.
{"formula": "Nb3Al", "space_group": "Pm-3n", "property": "a calculation that gave no result", "of": {"calculation": "a core-hole calculation", "settings": {"element": "Nb", "functional": "hse06"}}, "method": {"name": "a core-hole calculation in HSE06, for the crystal as relaxed in r²SCAN", "program": "dft"}, "structure": {"cell": {"a": 5.184}, "sites": [["Nb", "6c", 0.25, 0, 0.5], ["Al", "2a", 0, 0, 0]], "relaxed_in": "r²SCAN", "starting_structure": "a calculated one from the Materials Project"}, "ground_state": {"method": "r²SCAN", "program": "dft", "energy_above_hull_meV_per_atom": 37, "magnetic_order": "none"}, "notes_on_the_results": {"notes": ["The DFT code gave no binding energy, since with the hole the supercell's moments or occupations changed by more than it allows for a hole."]}, "run_times": {"this_calculation": ["HSE06 single point (8 atoms, 256 k-points): 26 s on 16 vCPUs (AMD EPYC).", "HSE06 ΔSCF core-level binding energy from a ground state and a spin-polarised core-hole run, with its final state rejected (32 atoms, 4×4×4 k-mesh): 39 min on 32 vCPUs (AMD EPYC).", "Together these used 21 vCPU-hours."]}}